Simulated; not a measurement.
{"formula": "MoMnGe", "space_group": "I4/mmm", "property": "orbital make-up of the electronic states", "method": {"name": "r²SCAN, with Löwdin's projections of the states", "program": "our DFT code", "known_error": "In our tests on 61 crystals, our DFT code and VASP agreed within 0.05 eV on a centre and 1 point on a share nine times in ten, but another choice of orbitals often changes a share by 10 to 60% of itself, and typically moves a centre by 0.1 eV, or by 0.3 for an early metal's d and 0.7 for a metal's p."}, "notes": ["Our DFT code projects the states on free atoms' orbitals, made orthogonal by Löwdin's method, and our own script averages over energy, so counts and shares are approximate.", "A shell's centre is the mean energy of the middle 80% of its filled states, over all its element's atoms, and its marks are the means around their 10% and 90% points. Its count includes its share of the bonds, so a formally empty shell has one too.", "Energies are from the Fermi level, and states are counted down to −12 eV, or −17 for Mo 4d, Ge 4s and Ge 4p. A shell may have gaps between its marks, so its centre is a mean and needn't be a level. Weight in a distant band can pull a mark far out, and the centre too.", "Densities of states are of both spins, and are converged to about 5%, except beside narrow peaks and in dips. Those at the Fermi level are averaged over about 0.1 eV, so beside a steep edge they take in its tail.", "The rest of the states lies in shells that aren't named, such as most elements' outer s, or in no orbital, as between the atoms. Most metals' empty p shells aren't projected on, so their neighbours' counts and shares take in part of that weight.", "The remaining notes are on the crystal's structure and ground state.", "r²SCAN can give a metal moments that are too large, or that the real one lacks, and can choose the wrong order.", "r²SCAN's large moments on Mn made several metals' volumes over 5% too large in our tests."], "structure": {"cell": {"a": 3.664, "c": 13.093}, "sites": [["Mo", "4e", 0, 0, 0.1622], ["Mn", "4c", 0, 0.5, 0], ["Ge", "4e", 0, 0, 0.3608]], "relaxed_in": "r²SCAN", "starting_structure": "a calculated one from the Alexandria database"}, "values": {"filled_shells": {"Mo 4d": {"electrons_per_atom": 5.5, "centre_eV": -2.52, "lower_mark_eV": -5.8, "upper_mark_eV": -0.5}, "Mn 3d": {"electrons_per_atom": 5.7, "centre_eV": -2.88, "lower_mark_eV": -4.7, "upper_mark_eV": -0.9}, "Ge 4s": {"electrons_per_atom": 1.3, "centre_eV": -9.92, "lower_mark_eV": -11.0, "upper_mark_eV": -6.3}, "Ge 4p": {"electrons_per_atom": 3.0, "centre_eV": -4.11, "lower_mark_eV": -6.0, "upper_mark_eV": -1.8}}, "states_at_the_fermi_level_per_eV_per_atom": 0.49, "mean_states_per_eV_per_atom_in_ranges_from_the_fermi_level": {"−1.5 to 0 eV": 0.73, "−0.3 to 0 eV": 0.73, "0 to 0.3 eV": 0.62, "0 to 1.5 eV": 0.74}, "shares_at_the_fermi_level_percent": {"Mo 4d": 57, "Mn 3d": 27, "Ge 4p": 7, "Ge 4s": 2, "the rest": 6}, "states_at_the_fermi_level_per_eV_per_atom_of_its_element": {"Mo 4d": 0.85, "Mn 3d": 0.4, "Ge 4s": 0.023, "Ge 4p": 0.11}}, "ground_state": {"method": "r²SCAN", "program": "our DFT code", "energy_above_hull_meV_per_atom": 112, "magnetic_order": "antiferromagnetic"}, "notes_on_the_results": {"notes": ["Within 1.5 eV of the Fermi level the density of states, per eV and atom and averaged over about 0.1 eV, is highest (1.16) at the upper end of that range. Within 1.5 eV of the Fermi level it is lowest (0.45) at −0.60 eV."]}, "run_times": {"this_property": ["Our DFT code, r²SCAN single point with density of states (12 atoms, 300 k-points, 1,620-point k-mesh for the density of states, spin-polarised): 59 s on 16 vCPUs (Intel Xeon)."]}}